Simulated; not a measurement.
{"formula": "Rb3NpO4", "space_group": "P2/c", "property": "electric field gradients and quadrupole couplings", "method": {"name": "r²SCAN+U (U = 1 eV on Np)", "program": "dft", "known_error": "In our tests on 74 crystals, none a known magnet or with a U, 83 quadrupole couplings lay typically 10% from the measured ones, but small ones can be far off, and in four salts with nearly degenerate d orbitals Fe's Mössbauer splittings were mostly 1.6 to 3 times too large."}, "notes": ["The gradients are for atoms at rest. Vzz is the tensor's principal value of largest size. A coupling is the size of eQVzz/h, for the isotope's tabulated quadrupole moment Q (Stone, IAEA, INDC(NDS)-0833, 2021). A site's number counts its element's sites in the structure's order.", "Spin–orbit coupling is left out, which can move the gradients at and beside Np. In our tests it moved some heavy elements' by next to nothing, and Bi's in Bi₂Se₃ by over half.", "The gradients are those of the magnetic state, whose order, uneven filling of the orbitals or slight distortion can give a site a gradient or an asymmetry that the structure's symmetry forbids. Where it makes a site's atoms differ, the largest is given. An NQR line leaves out the hyperfine field of that order, which would split it.", "The remaining notes are on the crystal's structure and ground state.", "The ground state's moments on neptunium are the spins alone, without the orbital moments that spin–orbit coupling brings. The real moments on neptunium, and their order, may be quite different, or they may vanish.", "r²SCAN+U can choose the wrong magnetic order, or give one to a crystal that really has none."], "caution": "The crystal's structure or ground state is in some doubt; see the notes after the results.", "values": {"sites": {"Rb1": {"Vzz_1e21_V_per_m2": -14.2, "asymmetry": 0.1, "Vzz_axis": "at 33° to its shortest bond (to O)", "isotope": "87Rb", "quadrupole_coupling_size_MHz": 45.8, "highest_NQR_line_MHz": 22.9}, "Rb2": {"Vzz_1e21_V_per_m2": -14.0, "asymmetry": 0.13, "Vzz_axis": "at 14° to its shortest bond (to O)", "isotope": "87Rb", "quadrupole_coupling_size_MHz": 45.1, "highest_NQR_line_MHz": 22.6}, "Rb3": {"Vzz_1e21_V_per_m2": -10.3, "asymmetry": 0.75, "Vzz_axis": "along b", "isotope": "87Rb", "quadrupole_coupling_size_MHz": 33.3, "highest_NQR_line_MHz": 18.2}, "Np": {"Vzz_1e21_V_per_m2": null}, "O1": {"Vzz_1e21_V_per_m2": -2.47, "asymmetry": 0.62, "isotope": "17O", "quadrupole_coupling_size_MHz": 1.53, "highest_NQR_line_MHz": 0.431}, "O2": {"Vzz_1e21_V_per_m2": -3.13, "asymmetry": 0.34, "isotope": "17O", "quadrupole_coupling_size_MHz": 1.94, "highest_NQR_line_MHz": 0.568}}}, "structure": {"cell": {"a": 6.871, "b": 7.746, "c": 6.376, "beta": 108.98}, "sites": [["Rb", "2e", 0, 0.1169, 0.25], ["Rb", "2e", 0, 0.6383, 0.25], ["Rb", "2f", 0.5, 0.3881, 0.25], ["Np", "2f", 0.5, 0.8924, 0.25], ["O", "4g", 0.3016, 0.2939, 0.5741], ["O", "4g", 0.3265, 0.084, 0.0172]], "relaxed_in": "r²SCAN+U (U = 1 eV on Np)", "starting_structure": "a calculated one from the Alexandria database"}, "ground_state": {"method": "r²SCAN+U", "program": "dft", "energy_above_hull_meV_per_atom": 0, "magnetic_order": "ferromagnetic", "kind_of_order_is_decided_in_this_method": false}, "notes_on_the_results": {"notes": ["In 10²¹ V/m², Vzz comes out as +37.0 (asymmetry 0.24) at Np. That isn't given as a value, since the f shell may be partly filled, and this calculation can't be relied on for which of its orbitals are filled.", "The remaining notes are on the crystal's structure and ground state.", "The magnetic order is undecided, since the lowest states are too close to rank with confidence.", "The electrons with a U may settle in several states, and this is the lowest that a search found in this cell."]}, "run_times": {"this_property": ["r²SCAN+U single point with electric field gradients (16 atoms, 144 k-points, spin-polarised): 49 s on 16 vCPUs (Intel Xeon)."]}}